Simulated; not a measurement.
{"formula": "Cs4Rb2BiSb", "space_group": "P-6m2", "property": "band gap", "method": {"name": "HSE06, without phonons or spin–orbit coupling, but for the values that name the coupling", "program": "dft", "known_error": "In our tests on 56 compounds of Tl, Pb or Bi, HSE06 without spin–orbit coupling missed the measured gap by 0.5 eV on average, and was usually too wide."}, "notes": ["The change that spin–orbit coupling makes to the gap is from HSE06 made self-consistent with it.", "The gap with the coupling is the one to compare with measurement.", "In our tests on 16 gaps under 4 eV, HSE06 with the coupling was 0.2 eV narrower than measured on average, and it can be 1 eV narrower in an ionic crystal.", "The remaining notes are on the crystal's structure and ground state.", "The ground state's two gaps alone don't show whether spin–orbit coupling has inverted the bands."], "caution": "Some of these results are doubtful; see the notes after them.", "structure": {"cell": {"a": 6.412, "c": 11.832}, "sites": [["Cs", "2g", 0, 0, 0.336], ["Cs", "2h", "1/3", "2/3", 0.1677], ["Rb", "1e", "2/3", "1/3", 0], ["Rb", "1f", "2/3", "1/3", 0.5], ["Bi", "1a", 0, 0, 0], ["Sb", "1d", "1/3", "2/3", 0.5]], "relaxed_in": "r²SCAN+rVV10", "starting_structure": "a calculated one from the Open Quantum Materials Database"}, "values": {"band_gap_eV": 0.5, "gap_type": "indirect", "valence_top_at": "M", "conduction_bottom_at": "Γ", "least_direct_gap_eV": 0.73, "least_direct_gap_at": "Γ", "band_gap_with_spin_orbit_eV": 0.25, "least_direct_gap_with_spin_orbit_eV": 0.34}, "ground_state": {"method": "r²SCAN+rVV10", "program": "dft", "energy_above_hull_meV_per_atom": 16, "band_gap_eV": 0.28, "band_gap_with_spin_orbit_eV": 0.1, "magnetic_order": "none"}, "notes_on_the_results": {"notes": ["In so narrow a gap the coupling may have inverted the bands, which this calculation doesn't check."]}, "run_times": {"this_property": ["HSE06 single point with band energies, 6 runs (8 atoms): from 12 s (18 k-points, bands at 2 k-points) to 79 s (75 k-points, bands at 3 k-points) on 16 vCPUs, summing to 3.8 min.", "HSE06+SOC single point with band energies, 3 runs (8 atoms, 32 k-points): from 1.9 min (bands at 1 k-point) to 3.7 min (bands at 3 k-points) on 32 vCPUs (Intel Xeon), summing to 9.2 min.", "Together these used 5.9 vCPU-hours."]}}